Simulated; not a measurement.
{"formula": "Al4B6O15", "space_group": "R3", "property": "point defect", "of": {"defect": "interstitial H"}, "method": {"name": "HSE06 supercell at one k-point, with the atoms held where r²SCAN left them after a search in PBEsol, and corrected for its size", "program": "VASP 6.6.1, with our DFT code for the band gap and the permittivities, and pydefect 0.10.1 for the correction", "known_error": "Hydrogen's levels were 0.09 eV from measured ones on average in eight semiconductors, though in wide gaps it came out deep where a shallow state is also seen."}, "notes": ["Charges from +1 to −1 were calculated, in a supercell of 100 atoms whose images lie 10.9 Å apart. There, at one mean-value k-point, away from Γ, VASP relaxed eleven defect structures with PBEsol, and then, with r²SCAN, the best at each charge that the defect held. A relaxation stops, often at its first step in the second functional, once it is predicted to gain under 4 meV more in the first or 8 meV in the second, and that gain is counted. One that runs out of steps may have up to 50 meV left. The size correction (after Kumagai and Oba) uses a static permittivity of 5.2 to 6.0 by axis.", "Only its likeliest places were calculated, so a lower one may have been missed. Only the nearest neighbours are listed, so longer bonds may be left out.", "The remaining notes are on the crystal's structure and ground state.", "The gap in r²SCAN is typically 20 to 30% too narrow, by our tests."], "caution": "Some of these results are doubtful; see the notes after them.", "values": {"host_band_gap_eV": 7.76, "stable_charges": [1, -1], "transition_levels": [{"charges": "+1/-1", "above_valence_band_eV": 3.96, "below_conduction_band_eV": 3.81}]}, "structure": {"cell": {"a": 11.44, "c": 6.48}, "sites": [["Al", "3a", 0, 0, 0], ["Al", "9b", 0.0243, 0.7675, 0.0578], ["B", "9b", 0.185, 0.0422, 0.3136], ["B", "9b", 0.1968, 0.1356, 0.6579], ["O", "9b", 0.0578, 0.155, 0.1805], ["O", "9b", 0.0702, 0.6844, 0.2594], ["O", "9b", 0.1549, 0.1176, 0.8594], ["O", "9b", 0.1622, 0.0274, 0.5254], ["O", "9b", 0.1748, 0.7979, 0.8999]], "relaxed_in": "r²SCAN", "starting_structure": "a calculated one from the Materials Project"}, "ground_state": {"method": "r²SCAN", "program": "our DFT code", "energy_above_hull_meV_per_atom": 0, "magnetic_order": "none"}, "notes_on_the_results": {"notes": ["VASP then ran HSE06 on three of the defect's structures and on the perfect cell, with the atoms held. Those are the states that were stable in r²SCAN or might become so, and the hybrid hasn't tested any other charge. The valence-band top is the perfect cell's highest level, moved by r²SCAN's step from its k-point to the true top, and the gap of 7.8 eV is HSE06's by our DFT code.", "As the Fermi level rises through the gap, the defect's charge goes from +1 to −1. (+1/−1) lies 3.96 eV above the valence-band top and 3.81 eV below the conduction-band bottom. It takes more than one electron at once (negative U), and there the charge 0 lies 1.35 eV higher.", "Counting from the valence-band top, the study from r²SCAN's energies, in the same gap, has (+1/−1) at 3.92 eV.", "At a charge of +1, it has 1 O at 0.99 Å. At a charge of −1, it has 1 B at 1.22 Å.", "HSE06 often makes so wide a gap too narrow, by a few tenths of an eV or, in the widest, by over 2 eV, so levels may lie further from one edge or both than is given, and one just inside the true gap may be missed."]}, "run_times": {"this_property": ["Our DFT code, r²SCAN single point (25 atoms, 54 k-points): 15 s on 4 vCPUs (AMD EPYC).", "Our DFT code, HSE06 single point (25 atoms, 3×3×3 k-mesh): 25 s on 16 vCPUs (AMD EPYC).", "Our DFT code, r²SCAN single point with band energies (25 atoms, 80 k-points, bands at 4 k-points): 16 s on 4 vCPUs (AMD EPYC).", "Our DFT code, r²SCAN DFPT Γ-point phonons, permittivity and Born charges with their ground state (25 atoms, 54 k-points, further k-points of its own for the field's response): 46 s on 16 vCPUs (AMD EPYC).", "pydefect, finite-size charge corrections, 13 runs: 2 s each on 4 vCPUs, summing to 26 s.", "Its runs, timed or not, include those on the perfect crystal, and the semilocal search for the defect's structures."]}}